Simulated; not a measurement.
{"formula": "Tl3Bi3NpSe8", "space_group": "R-3m", "property": "magnetic ground state among collinear orders", "method": {"name": "r²SCAN+rVV10", "program": "dft", "known_error": "On compounds of Ce, Yb and the actinides in our tests, it told rightly whether a magnet has a net moment or is an antiferromagnet in 29 of 41, and gave moments to 30 of 43 that have no magnetic order."}, "notes": ["The moments are spins alone, and a site's is that within a sphere whose radius is about 0.4 of its atom's shortest bond.", "A label such as Se2 counts that element's sites, in the structure's order.", "A partly filled 5f shell has several states in r²SCAN, and a calculation can end in one that is up to 0.1 eV per atom above the lowest, with another gap and another ranking of the magnetic orders.", "The moments on neptunium are the spins alone, without the orbital moment, which opposes the spin and is usually as large or larger. The real moments on neptunium, and their order, may be quite different, or they may vanish.", "r²SCAN puts the filled 5f levels of neptunium too high and the empty ones too low, so the real gap may be much wider than r²SCAN's. The ground state leaves out spin–orbit coupling, which may narrow or close its gap."], "caution": "Some of these results are doubtful; see the notes after them.", "values": {"magnetic_order": "antiferromagnetic", "kind_of_order_is_decided_in_this_method": true, "net_moment_μB_per_formula_unit": 0.0, "site_moments_μB": {"Np": [3.08, -3.08], "Se2": [0.04, -0.04]}, "list_of_orders": [{"order": "the ground state's order (spins opposed in 2/3 of the Np–Np pairs at 8.41 Å and 2/3 at 9.03 Å)", "energy_meV_per_magnetic_atom": -1.5}, {"order": "spins opposed in 2/3 of the Np–Np pairs at 8.41 Å and 1/3 at 9.03 Å", "energy_meV_per_magnetic_atom": -1.5}, {"order": "spins opposed in none of the Np–Np pairs at 8.41 Å and all at 9.03 Å", "energy_meV_per_magnetic_atom": -0.3}, {"order": "parallel spins", "energy_meV_per_magnetic_atom": 0}]}, "structure": {"cell": {"a": 8.408, "c": 22.826}, "sites": [["Tl", "9d", 0.5, 0, 0.5], ["Bi", "9e", 0.5, 0, 0], ["Np", "3a", 0, 0, 0], ["Se", "6c", 0, 0, 0.2604], ["Se", "18h", 0.1613, 0.8387, 0.0705]], "relaxed_in": "r²SCAN+rVV10", "starting_structure": "a calculated one from the Alexandria database"}, "ground_state": {"method": "r²SCAN+rVV10", "program": "dft", "energy_above_hull_meV_per_atom": null}, "notes_on_the_results": {"notes": ["By their coarse meshes of k-points, the list's energies can be several meV off.", "Spins are opposed in 2/3 of the Np–Np pairs at 8.41 Å and in 2/3 at 9.03 Å. The spins form alternating (012) layers, 6.1 Å apart. With its spins parallel, the net moment is 3.00 μB per formula unit, which counts the spin outside the spheres too. The spins lie 8.4 Å or more apart and hardly couple, so they would be paramagnetic at all but the lowest temperatures.", "This is the lowest state found from four collinear starts. The list's distances and energies, per Np, are from rougher runs with fewer k-points, on the structure relaxed from parallel spins. With the full k-points, and relaxed only where that promised a gain, this state lies 1.5 meV per Np below parallel spins. Relaxing this order promised next to no gain, so its structure is the one to which the parallel start relaxed.", "The f electrons can settle in several states here, and a plain start needn't reach the lowest. So after a first relaxation and search of the magnetic orders, the DFT code searched for it, on coarse settings and with no symmetry imposed. The r²SCAN+rVV10 structure and order were then found again, starting from that search's orbitals. A lower state may still exist, as in a larger cell. The starts and orders that this record tells of are the second search's. Each search of the orbitals was also tried with a negligible U, of 10⁻⁶ eV, which can change where it ends. The crystal isn't compared with competing phases, since their orbitals weren't searched in that way. The ground state wasn't run with spin–orbit coupling."]}}